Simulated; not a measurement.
{"formula": "C10H8Cl2Cu2N2", "space_group": "P-1", "property": "refractive index and optical absorption", "method": {"name": "r²SCAN+rVV10 by independent particles, moved to HSE06's gap, without excitons, local fields, phonons or spin–orbit coupling", "program": "dft", "known_error": "In our tests on three crystals of molecules or rare-gas atoms the refractive index was 6 to 9% too high, partly because their relaxed cells are denser than the measured ones."}, "notes": ["Local fields, which are strong in a molecule or a molecular ion, would lower the index most along its bonds, and can halve the birefringence.", "The onsets rest on HSE06's gap, which is too narrow in such crystals, and leave out excitons, which lower a real edge and so take back much of that error, or reverse it. In our two tests, that gap lay 0.3 and 0.4 eV above the measured edge of absorption.", "Coordinates of k are in the reciprocal axes of the conventional cell.", "The remaining notes are on the crystal's structure and ground state.", "r²SCAN binds monovalent Cu in halides too weakly against divalent Cu and the metal, by 0.3 to 0.5 eV for each Cu atom in our tests against measurement. So it makes the real CuCl, CuBr and CuI unstable, and halides with less Cu too stable.", "r²SCAN+rVV10 puts Cu's and Ag's filled d levels too high, so such a compound's gap is typically 0.6 to 1.1 eV too narrow, and can close."], "caution": "Some of these results are doubtful; see the notes after them.", "structure": {"cell": {"a": 7.154, "b": 9.301, "c": 9.389, "alpha": 62.84, "beta": 73.41, "gamma": 85.67}, "sites": [["N", "2i", 0.114, 0.4175, 0.2082], ["N", "2i", 0.2884, 0.7089, 0.9968], ["H", "2i", 0.0523, 0.7402, 0.5567], ["H", "2i", 0.0673, 0.9659, 0.6275], ["H", "2i", 0.1026, 0.077, 0.0829], ["H", "2i", 0.2826, 0.3396, 0.8777], ["H", "2i", 0.3556, 0.9379, 0.9569], ["H", "2i", 0.3999, 0.172, 0.4544], ["H", "2i", 0.4349, 0.5561, 0.7217], ["H", "2i", 0.4399, 0.973, 0.3349], ["Cu", "2i", 0.134, 0.6101, 0.2419], ["Cu", "2i", 0.1799, 0.4584, 0.5274], ["C", "2i", 0.0126, 0.1479, 0.2794], ["C", "2i", 0.0198, 0.2733, 0.3191], ["C", "2i", 0.1075, 0.1718, 0.1186], ["C", "2i", 0.2072, 0.3196, 0.0034], ["C", "2i", 0.2077, 0.441, 0.0509], ["C", "2i", 0.3081, 0.6019, 0.9345], ["C", "2i", 0.3762, 0.8569, 0.9002], ["C", "2i", 0.4182, 0.6427, 0.7711], ["C", "2i", 0.4893, 0.2036, 0.3282], ["C", "2i", 0.4894, 0.9061, 0.7368], ["Cl", "2i", 0.1076, 0.2136, 0.7182], ["Cl", "2i", 0.3611, 0.6752, 0.3534]], "relaxed_in": "r²SCAN+rVV10", "starting_structure": "a measured one from the Crystallography Open Database"}, "values": {"refractive_index_at_long_wavelengths": 1.93, "electronic_permittivity": 3.71, "refractive_index_at_589_nm": 2.02, "refractive_index_at_589_nm_by_polarisation": {"at 21° from a": 1.72, "at 33° from c": 2.1, "at 59° from b": 2.2}, "birefringence_at_long_wavelengths": 0.411, "birefringence_at_589_nm": 0.474, "abbe_number": null, "onset_of_direct_absorption_at_1_per_μm_eV": 3.13, "onset_above_band_gap_eV": 0.6, "onset_of_direct_absorption_at_10_per_μm_eV": 3.19, "direct_absorption_at_589_nm_per_μm": 0, "efficiency_of_an_ideal_solar_cell_0.5_μm_thick_by_direct_absorption_percent": 5.6}, "ground_state": {"method": "r²SCAN+rVV10", "program": "dft", "energy_above_hull_meV_per_atom": 243, "magnetic_order": "none"}, "notes_on_the_results": {"notes": ["Every transition is moved up by 1.19 eV, which makes the least direct gap 2.56 eV, as in HSE06. The band gap in HSE06 is 2.53 eV, and without phonons nothing is absorbed between the two.", "The transition across r²SCAN+rVV10's least direct gap, at the zone-boundary point k = (0, 0.5, 0.5), is forbidden or nearly so: its Kane energy 2|p|²/m is under 0.01 eV. The first transition at that point whose mean Kane energy is 1 eV or more lies 2.05 eV higher.", "Direct absorption that is under 1 per μm, but can still matter in a thick piece, begins at the least direct gap of 2.56 eV.", "Some polarisation reaches 1 per μm at 2.56 eV, but from 2.83 to 3.12 eV none does, and only at 3.30 eV do they all. The first polarisation lies at 59° from c and the last at 12° from a, 59° apart. In between, the strongest absorption falls back to 0.00 per μm, at 3.05 eV.", "Up to 10 eV, the mean ε₂, smoothed by 0.1 eV, has 5 peaks, of which the lowest in energy and the most prominent are 1.9 at 3.6 eV, 4.4 at 4.7 eV, 2.9 at 6.0 eV and 4.7 at 6.9 eV.", "The mean index rises by 0.1100 from 656 to 486 nm, for an Abbe number of 9.3, which doesn't count, since the crystal absorbs at or near those wavelengths.", "Sunlight (AM1.5G) offers 5.8 mA/cm² above the band gap of 2.53 eV, of which a film 500 nm thick on a mirror, with no reflection at its front, absorbs 2.7. With only the radiative loss of a perfect absorber with that gap, a film's efficiency would be 5.6%.", "A weaker band lies below the main absorption, and the onset at 1 per μm may be either's.", "The remaining notes are on the crystal's structure and ground state.", "Its volume ends 7% smaller than in the measured structure from which it began. The calculation leaves out thermal and zero-point expansion."]}, "run_times": {"this_property": ["HSE06 single point with band energies (48 atoms, 24 k-points, bands at 5 k-points): 1.8 min on 32 vCPUs (Intel Xeon).", "r²SCAN+rVV10 single point with independent-particle optics (48 atoms, 36 k-points, 234 bands, k·p interpolation between the k-points): 27 s on 16 vCPUs (AMD EPYC).", "r²SCAN+rVV10 single point with independent-particle optics (48 atoms, 36 k-points, 1 k-point for the optics, 59 empty bands): 22 s on 16 vCPUs (AMD EPYC).", "Together these used 70 vCPU-minutes."]}}